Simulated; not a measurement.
{"film": "amorphous In–Ga–Zn oxide (In:Ga:Zn = 10:1:1)", "defect": "one added O", "series": "Added O atoms in amorphous In–Ga–Zn oxide (In:Ga:Zn = 10:1:1), from site to site", "method": "Plane-wave PAW DFT in our DFT code, at the one k-point (¼, ¼, ¼) and at the film's own fixed lattice. r²SCAN found the structures, with the middle of a smooth cutoff at 330 eV in the searches and then at 540 eV. HSE06, DD-PBE0 and HISS are single points at those structures, at 510 eV. DD-PBE0 has 1/ε∞ = 0.25 of exact exchange, by the film's calculated ε∞, and HISS is a double range-separated hybrid. An even number of electrons was relaxed without spin, and then tested for a lower magnetic state in r²SCAN, but in the hybrids only at a peroxide's saddles with a narrow gap. \"HSE06, relaxed\" is no single point, but has each structure converged again in HSE06. At each charge DFT relaxed starting structures about the site. Where a first round of those gave a form of the wanted sort, with an even number of electrons, a learned potential proposed more. The lowest form of that sort was taken, which needn't be the lowest in the cell. Where hops were searched, it then settled, step by step, into any lower minimum that it reaches with its charge kept, either over less than 0.2 eV or, if that minimum is no hop away, by a way no higher than its lowest hop. The film wasn't annealed about it. At −2 the added O is an oxide ion like the rest, and is taken to be the one that is left over when all O are matched to the perfect film's sites by the least movement. At 0 two O are bonded, as a peroxide. The first starts lay within about 3.5 Å of the chosen O, and were followed wherever they relaxed to. The charge −1, which has one hole within 4.2 Å of the added O, was searched from their forms. A single hole counts as trapped if two atoms have at least 0.45 of its spin in r²SCAN, by Hirshfeld's moments. r²SCAN tends to spread a hole, and to distort the film too little about it. It may find none where a hybrid would, and the hybrids' single points may bind one too weakly. That, or a missed form, would make the correlation energy U too low. So a hole was also relaxed in HSE06 directly, with the metals pushed back from one O near the defect, and the spin set there. It began from r²SCAN's lowest minimum, or from the form with no hole, and r²SCAN's starts may include its result. In \"HSE06, relaxed\", levels and comparisons between sites take the lower of the two forms, unless that hole went over 4.2 Å away. Where it's over 0.1 eV the lower, those comparisons leave out the other methods' values that involve this charge, as a film's means always do. They leave out those values in every method where HSE06's hole didn't stay at the defect, and r²SCAN's lies over 0.2 eV above one that spread or went elsewhere. A formation energy has the Fermi level at the same method's conduction edge, counts O from ½O₂ at rest, and has Kumagai and Oba's correction for a charge's images. A level (q/q′) is the Fermi level at which those charges' lowest forms tie. Unless they say otherwise, levels are counted from the same method's conduction edge in the perfect cell, with its atoms at rest, so a positive one is in the band. The valence edge is that cell's highest filled level, and a level under it means that the holes would rather be in the band. Two charges' forms may lie at different places, and what is calculated from both then includes the energy of that move. The edges are from a 2×2×2 mesh through Γ. Electrons that spread over more than a quarter of the atoms are the band's, and give no value. Atoms' charges and spins, lengths and harmonic wavenumbers are r²SCAN's, the last with all but the defect's own atoms held. A free energy adds the ideal gases, those atoms' modes and an O₂'s spin states, less the chosen O's three modes for each O of the film that those atoms include or replace, and no other change in the film's vibrations or edges. To see whether the glass itself had relaxed, each of r²SCAN's forms was undone and relaxed, which can miss a gain. A form one hop away wasn't, and may include one. It's the end of a hop that was recorded, and others may end lower. In, Ga and Zn count as bonded to O, F or N within 2.65, 2.35 and 2.5 Å, and to Cl within 0.35 more. Two anions are bonded within 2.1 Å, or 2.3 with Cl. A metal's count of O leaves out an added O₂. Its bond to O is broken or made if it passes that length by 0.15 Å on both sides. Coordinates are in Å from the middle of the defect's anions, or from the O that has most of a lone hole, as are a form's distances to the chosen site and to other forms. The film's change leaves out any atom that is added or taken out, with its bonds.", "film's_making": "The film is modelled by 7 cubic, periodic and stoichiometric cells of 177 atoms, with no surface and no hydrogen of their own. A learned potential cooled each from a melt, at 30 K/ps from 1,900 to 700 K, at no pressure. Most compositions were cooled more slowly, but those like this one then tend to crystallise. 1 more of this film's cells was dropped for beginning to crystallise. r²SCAN relaxed the cells to zero pressure, though a cube keeps a shear stress of about 1 GPa, and aged them: it put a vacancy (neutral, and +2) or a proton at each O, or a hydride beside each metal atom, relaxed, undid that and relaxed again, and kept any form that was over 0.04 eV lower with no O–O or metal–metal bond. A wider search can still find lower ones. A sputtered or ALD film isn't made so, and its structure may differ.", "known_errors": "At 30 sites of ten such defects in three compositions, r²SCAN's search was repeated with up to twice the starts and other random shakes. Of their 55 forms, 51 kept their energy within 0.05 eV. The other four differed by 0.3 to 0.5 eV (20 to 35% of r²SCAN's mean gap), two each way, so a search can miss a lower form. In cells four times as large, relaxed again in r²SCAN at the lower cutoff and with no new search, 55 formation energies moved by 0.13 eV, and 39 levels by 0.12 (root mean squares; both about 9% of that gap). Those of charged added O, of two holes and of two trapped electrons moved by up to 0.5. At the same structures, 16 r²SCAN levels differed in VASP by 0.04 eV, and 47 formation energies by 0.08 (root mean squares; 3 and 6% of that gap). From each method's conduction edge, 27 two-electron levels of added O, and of N, F or Cl in an O's place, lay on average 0.60 eV higher in r²SCAN than in the RPA with G₀W₀'s edge, and 0.42 higher in HSE06 (20 and 14% of G₀W₀'s gap). DD-PBE0's and HISS's differed from the RPA's by 2 and 4% of it (root mean squares).", "lab_check": "No energy or level of this defect in an amorphous film was compared with a measurement, so those and their trends with composition are unchecked. We found no sound measured energy of a peroxide of In, Ga or Zn. In crystals, the enthalpies of making Li₂O₂, SrO₂ and BaO₂ from their metals' oxides and O₂ were compared with measured ones, at 298 K and with r²SCAN's harmonic modes. HSE06's were too high by 0.29 eV for each added O (a root mean square; 49% of their size), which misses our bar of 0.2 eV, DD-PBE0's by 49%, HISS's by 41% and r²SCAN's by 27%. HSE06's changes between metals were off by 17% of the measured changes, within our bar of 50%. HSE06's gap of amorphous InGaZnO₄ is 21% under measured ones, and DD-PBE0's and HISS's are 8 to 9% over.", "cell": {"atoms": "In60 Ga6 Zn6 O105", "side_Å": 13.31, "film's_density_g/cm³": 6.57}, "site": "cell 6, site 79, an O that was chosen at random, apart from its cell's others", "cell's_gap_eV": {"r²SCAN": 1.04, "HSE06": 2.03, "DD-PBE0": 2.72, "HISS": 2.94, "HSE06, relaxed": 2.1}, "calculated_static_permittivity_in_the_correction": 14.6, "charges": [{"charge": "0", "starting_structures": "42", "it_is": "a peroxide ion", "bonds": ["O–O at 1.483 Å"], "its_anions": [{"atom": "O", "its_metals_(and_how_many_O_each_has)": "In at 2.17 Å (5 O), In at 2.21 Å (6 O)", "Bader_charge_e": -0.69}, {"atom": "O", "its_metals_(and_how_many_O_each_has)": "In at 2.16 Å (6 O), In at 2.24 Å (5 O)", "Bader_charge_e": -0.69}], "from_the_chosen_site_Å": 2.37, "film's_change": {"furthest_move": "Ga by 1.25 Å", "move_over_0.5_Å": "1 Ga and 2 O", "bonds_broken": "3 In–O and 2 Ga–O", "bonds_made": "2 In–O and 1 Ga–O"}, "atoms_within_3.5_Å_xyz": "O 0.70 0.25 -0.03; O -0.70 -0.25 0.03; In -0.39 -2.06 -1.10; In 0.95 2.26 0.74; In -2.08 1.19 -0.99; In 2.17 -1.11 0.89; O -1.23 2.24 0.69; O 0.42 -0.72 -2.55; O 0.97 -1.34 2.56; O 1.43 -2.84 -0.35; O 0.48 1.56 2.82; O -1.38 -2.95 0.67; O 2.66 2.14 -0.42; Ga 2.21 -0.59 -2.60", "its_own_atoms'_wavenumbers_cm⁻¹": [859, 514, 438, 351, 282, 207], "formation_energy_eV": {"r²SCAN": 0.34, "HSE06": 0.51, "DD-PBE0": 0.49, "HISS": 0.4, "HSE06, relaxed": 0.48}, "to_add_for_a_free_energy_eV": {"against": "0.2 bar of O₂"}}, {"charge": "−1", "starting_structures": "9", "its_anions": [{"atom": "O", "its_metals_(and_how_many_O_each_has)": "In at 2.11 Å (5 O), In at 2.15 Å (7 O), In at 2.35 Å (6 O)", "Bader_charge_e": -0.93, "spin": 0.58}], "atoms_with_at_least_0.1_of_the_hole's_spin": [{"atom": "O", "its_metals_(and_how_many_O_each_has)": "In at 2.11 Å (5 O), In at 2.15 Å (7 O), In at 2.35 Å (6 O)", "Bader_charge_e": -0.93, "spin": 0.58, "is_the_defect's_own_atom": true}, {"atom": "O", "its_metals_(and_how_many_O_each_has)": "In at 2.07 Å (6 O), In at 2.15 Å (7 O), In at 2.26 Å (7 O)", "Bader_charge_e": -1.1, "spin": 0.3, "from_the_first_Å": 2.35, "is_the_defect's_own_atom": false}], "from_the_chosen_site_Å": 2.76, "film's_change": {"furthest_move": "O by 1.19 Å", "move_over_0.5_Å": "1 O", "bonds_made": "1 In–O"}, "atoms_within_3.5_Å_xyz": "O 0.00 0.00 0.00; In -0.48 1.79 -1.01; In 1.56 -1.16 -0.91; O -0.52 -1.50 -1.73; In -1.47 -1.84 0.08; O 0.52 -2.46 0.75; O -2.37 1.31 -0.36; O 0.54 2.73 0.65; O 2.82 0.61 0.05; In 0.80 -1.68 2.64; O 2.21 0.19 -2.42; O -2.59 -1.34 1.80; O -0.20 0.04 3.45", "formation_energy_eV": {"r²SCAN": 0.59, "HSE06": 0.84, "DD-PBE0": 0.53, "HISS": 0.32, "HSE06, relaxed": 0.79}, "of_which_the_images'_correction_in_r²SCAN_eV": 0.09, "the_hole_as_it_relaxed_in_HSE06_directly,_with_that_method's_lengths_and_spins": {"its_anions": [{"atom": "O", "its_metals_(and_how_many_O_each_has)": "In at 2.12 Å (5 O), In at 2.16 Å (7 O), In at 2.43 Å (6 O)", "spin": 0.72}], "atoms_with_at_least_0.1_of_the_hole's_spin": [{"atom": "O", "its_metals_(and_how_many_O_each_has)": "In at 2.12 Å (5 O), In at 2.16 Å (7 O), In at 2.43 Å (6 O)", "spin": 0.72, "is_the_defect's_own_atom": true}, {"atom": "O", "its_metals_(and_how_many_O_each_has)": "In at 2.04 Å (6 O), In at 2.11 Å (6 O), In at 2.22 Å (7 O)", "spin": 0.2, "from_the_first_Å": 2.34, "is_the_defect's_own_atom": false}], "from_the_chosen_site_Å": 2.74, "from_the_other_charges'_forms_Å": {"0": 1.9, "−2": 0.3}, "film's_change": {"furthest_move": "O by 1.17 Å", "move_over_0.5_Å": "1 O", "bonds_broken": "1 In–O", "bonds_made": "1 In–O"}, "formation_energy_eV": {"HSE06, relaxed": 0.79}}}, {"charge": "−2", "starting_structures": "39", "it_is": "an oxide ion", "its_anions": [{"atom": "O", "its_metals_(and_how_many_O_each_has)": "In at 2.09 Å (5 O), In at 2.16 Å (7 O), In at 2.25 Å (6 O)", "Bader_charge_e": -1.26}], "from_the_chosen_site_Å": 2.74, "film's_change": {"furthest_move": "O by 1.28 Å", "move_over_0.5_Å": "1 O", "bonds_made": "1 In–O"}, "atoms_within_3.5_Å_xyz": "O 0.00 0.00 0.00; In -0.46 1.70 -1.13; In 1.40 -1.15 -1.18; In -1.47 -1.68 -0.21; O 0.49 -2.52 0.46; O -0.58 -1.66 -2.04; O -2.42 1.30 -0.62; In 0.74 -1.58 2.29; O 2.80 0.70 -0.26; O 0.55 2.82 0.42; O -0.24 0.08 3.23; O -2.64 -1.30 1.53; In 0.07 2.23 2.57; Zn -2.15 0.14 2.68; O 2.15 0.16 -2.70", "its_own_atoms'_wavenumbers_cm⁻¹": [532, 367, 342], "highest_filled_Kohn–Sham_level,_where_it's_over_the_valence_edge_and_lies_at_the_defect,_from_the_conduction_edge_eV": {"HSE06": -1.56, "DD-PBE0": -2.25, "HISS": -2.44, "HSE06, relaxed": -1.62}, "formation_energy_eV": {"r²SCAN": 0.07, "HSE06": 0.03, "DD-PBE0": -0.59, "HISS": -0.97, "HSE06, relaxed": -0.05}, "of_which_the_images'_correction_in_r²SCAN_eV": 0.36, "to_add_for_a_free_energy_eV": {"against": "0.2 bar of O₂", "100 °C": 0.38, "250 °C": 0.53}}], "between_the_charges'_forms_in_r²SCAN_Å": {"0 and −1": 1.9, "0 and −2": 1.9, "−1 and −2": 0.3}, "levels_from_the_conduction_edge_eV": {"(0/−2)": {"r²SCAN": -0.13, "HSE06": -0.24, "DD-PBE0": -0.54, "HISS": -0.68, "HSE06, relaxed": -0.26}, "(0/−1)": {"r²SCAN": 0.25, "HSE06": 0.34, "DD-PBE0": 0.04, "HISS": -0.08, "HSE06, relaxed": 0.31}, "(−1/−2)": {"r²SCAN": -0.52, "HSE06": -0.81, "DD-PBE0": -1.12, "HISS": -1.29, "HSE06, relaxed": -0.83}}, "those_levels_over_the_valence_edge_eV": {"(0/−2)": {"r²SCAN": 0.91, "HSE06": 1.79, "DD-PBE0": 2.18, "HISS": 2.26, "HSE06, relaxed": 1.84}, "(0/−1)": {"r²SCAN": 1.29, "HSE06": 2.37, "DD-PBE0": 2.75, "HISS": 2.87, "HSE06, relaxed": 2.41}, "(−1/−2)": {"r²SCAN": 0.52, "HSE06": 1.22, "DD-PBE0": 1.6, "HISS": 1.66, "HSE06, relaxed": 1.27}}, "correlation_energy_U,_the_second_electron's_level_less_the_first's_eV": {"r²SCAN": -0.77, "HSE06": -1.15, "DD-PBE0": -1.15, "HISS": -1.21, "HSE06, relaxed": -1.14}, "stablest_of_these_charges_at_the_conduction_edge,_before_any_hop": {"r²SCAN": "−2", "HSE06": "−2", "DD-PBE0": "−2", "HISS": "−2", "HSE06, relaxed": "−2"}, "those_methods_agree_on_it": true, "repeats": [{"method": "Exact exchange with RPA correlation in our DFT code, on r²SCAN's orbitals, with a screening cutoff of 200 eV and at the same k-point and structures. The program warns of so coarse a mesh, but in one InGaZnO₄ cell a 2×2×2 one moved a level and two barriers of vacancies or H by under 0.01 eV (about 1% of a barrier). The gap and the edge are G₀W₀'s, on r²SCAN, with a 2×2×2 mesh and a screening cutoff of 100 eV, and the images' correction is r²SCAN's.", "cell's_gap_eV": 2.25, "level_(0/−2)_from_the_conduction_edge_eV": -0.61}], "notes": ["At charge 0, this is the form into which it settled while its hops were searched, 0.33 eV under the first search's lowest in r²SCAN.", "At charge 0, the film doesn't go back once the defect is undone, but in r²SCAN stays 0.23 eV over where it began."], "note_on_the_runs": "A run of rough relaxations has up to four, with the time of all and the steps of the longest.", "run_times": ["rough r²SCAN relaxations of a search, in our DFT code, 36 runs (177 to 178 atoms): 173 to 2,901 s each on 4 vCPUs (AMD EPYC, AMD EPYC 9755, Intel Xeon).", "relaxations with a learned potential, and not DFT, 2 runs (178 atoms): 7 to 10 s each on one shared H100.", "r²SCAN relaxation and single point, in our DFT code, 5 runs (177 to 178 atoms): 240 to 859 s each on 8 vCPUs (AMD EPYC, AMD EPYC 9755, Intel Xeon).", "single points in HSE06, DD-PBE0, HISS, with the search for lower states, in our DFT code, 4 runs (178 atoms): 40 to 136 s each on one H100.", "HSE06 relaxation and single point, in our DFT code, 5 runs (178 atoms): 24 to 64 s each on one H100.", "r²SCAN force constants by finite differences, in our DFT code, 4 runs (177 to 178 atoms): 194 to 645 s each on 8 vCPUs (AMD EPYC, AMD EPYC 9755).", "the molecule O₂ in each method, in our DFT code (2 atoms): 82 s on one H200.", "single point with r²SCAN, then GW, in our DFT code (177 atoms): 45 s on one H100.", "single point with r²SCAN, then the RPA, in our DFT code, 3 runs (178 atoms): 351 to 358 s each on one H100.", "rough r²SCAN relaxations of a search, in our DFT code (177 atoms): 35 s on 8 vCPUs (AMD EPYC).", "r²SCAN relaxation and single point, in our DFT code (177 atoms): 12 s on one H200.", "single points in HSE06, DD-PBE0, HISS, with the search for lower states, in our DFT code (177 atoms): 38 s on one H200.", "HSE06 relaxation and single point, in our DFT code (177 atoms): 21 s on one H200.", "single points in r²SCAN, HSE06, DD-PBE0, HISS, with the search for lower states, in our DFT code (177 atoms): 131 s on one H200.", "single points in HSE06, with the search for lower states, in our DFT code (177 atoms): 39 s on one H200."]}